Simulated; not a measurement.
{"formula": "Ca2Sb2O7", "space_group": "Fd-3m", "property": "elastic stiffness", "method": {"name": "r²SCAN, from the stresses under strains of about 1% with the atoms relaxed, at 0 K", "program": "dft", "known_error": "In our tests of r²SCAN on semiconductors and insulators without moments, the bulk modulus was typically 6% from the measured one (167 crystals), and the shear modulus 4%, mostly too high (57)."}, "notes": ["The constants are the independent ones, in Voigt's notation.", "The first three moduli are a polycrystal's, as Hill's means of Reuss's and Voigt's bounds, and they give the sound speeds and the Debye temperature. The hydrostatic bulk modulus is a single crystal's, in the limit of zero pressure. The minimum conductivity is Cahill's estimate of what vibrations alone would carry in the same solid fully disordered, at high temperature, and isn't the crystal's.", "An elastically stable crystal can still have unstable vibrations.", "The values leave out spin–orbit coupling."], "caution": "The crystal's structure or ground state is in some doubt; see the notes after the results.", "values": {"bulk_modulus_GPa": 164, "shear_modulus_GPa": 105, "young_modulus_GPa": 259, "poisson_ratio": 0.24, "elastically_stable": true, "elastic_constants_GPa": {"C11": 289, "C12": 101, "C44": 113}, "density_g_per_cm3": 5.23, "hydrostatic_bulk_modulus_GPa": 164, "bulk_modulus_bounds_GPa": [164, 164], "shear_modulus_bounds_GPa": [104, 105], "universal_anisotropy_index": 0.04, "bulk_over_shear_modulus": 1.56, "young_moduli_along_x_y_z_GPa": [236, 236, 236], "linear_compressibilities_along_x_y_z_per_TPa": [2.04, 2.04, 2.04], "longitudinal_sound_speed_km_per_s": 7.61, "transverse_sound_speed_km_per_s": 4.47, "mean_sound_speed_km_per_s": 4.96, "debye_temperature_K": 635, "minimum_lattice_thermal_conductivity_W_per_m_K": 1.7}, "measured": ["Measured on Ca2Sb2O7 (Imma): bulk modulus 154.6 GPa (295 K, high-pressure X-ray diffraction to 9.23 GPa)."], "structure": {"origin_choice": 2, "cell": {"a": 10.344}, "sites": [["Ca", "16c", 0, 0, 0], ["Sb", "16d", 0.5, 0.5, 0.5], ["O", "8a", 0.125, 0.125, 0.125], ["O", "48f", 0.4271, 0.125, 0.125]], "relaxed_in": "r²SCAN", "starting_structure": "a calculated one from the Materials Project"}, "ground_state": {"method": "r²SCAN", "program": "dft", "energy_above_hull_meV_per_atom": 27, "magnetic_order": "none"}, "notes_on_the_results": {"notes": ["The remaining notes are on the crystal's structure and ground state.", "The crystal lies 27 meV per atom above another structure of this formula, one from the Materials Project in space group Imma.", "At its size, the gap in r²SCAN is typically 20 to 40% too narrow, by our tests, and can be under half the real one."]}, "run_times": {"this_property": ["r²SCAN relaxation in a fixed cell for the elastic constants, 2 runs (22 atoms, 6×6×6 k-mesh, 4 steps): 23 to 35 s each on 16 vCPUs."]}}